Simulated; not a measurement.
{"formula": "RuS2", "space_group": "Pa-3", "property": "surface energy and band edges", "of": {"face": "(1 0 0)", "termination": "S, with Ru at 0.63 Å beneath it as cut"}, "method": {"name": "r²SCAN on a slab, with HSE06 for the band edges that are marked so", "program": "our DFT code", "known_error": "In our tests on ten faces, ionisation energies were on average 0.4 eV off in HSE06 and 0.8 in r²SCAN, and up to 1.1 and 1.7 too low (MgO), and seven faces' affinities 0.3 and 0.4 eV off on average, and up to 0.9 and 1.2; the surface energy is untested."}, "notes": ["The band edges are the crystal's own, and leave out the face's states in the gap.", "The cut breaks 12.6 Ru–S (2.36 Å) bonds per nm², for the two new faces together.", "The slab is bare and stoichiometric. A learned potential (PET-OMat) chose its cut and starting positions, from which r²SCAN relaxed it, with its middle held. A reconstruction may have been missed."], "structure": {"cell": {"a": 5.632}, "sites": [["Ru", "4a", 0, 0, 0], ["S", "8c", 0.3879, 0.3879, 0.3879]], "relaxed_in": "r²SCAN", "starting_structure": "a measured one from the Crystallography Open Database", "slab": {"atoms": 36, "thickness_A": 16.9, "surface_cell": {"a": 5.63, "b": 5.63, "gamma": 90.0}}}, "values": {"surface_energy_J_per_m2": 1.26, "ionisation_energy_eV": 5.42, "electron_affinity_eV": 4.54, "ionisation_energy_hse06_eV": 5.94, "electron_affinity_hse06_eV": 4.2, "gap_at_face_eV": 0.64, "filled_surface_states_above_valence_top_eV": 0.24, "tensile_surface_stress_averaged_over_directions_N_per_m": 0.3, "outer_atoms_move_out_from_slab_middle_A": {"S": -0.04}}, "ground_state": {"method": "r²SCAN", "program": "our DFT code", "energy_above_hull_meV_per_atom": 0, "magnetic_order": "none"}, "notes_on_the_results": {"notes": ["The band edges in HSE06 rest on its gap for the crystal, of 1.73 eV. In our tests on eight semiconductors of Ru or Ir, HSE06's gaps were 0.3 eV wider than measured on average, and r²SCAN's were the nearer in six.", "The remaining notes are on the crystal's structure and ground state.", "An estimate puts this formula's other structure higher. It rests on a stored DFT result in ABINIT's r²SCAN, shifted by a fit to the scale of our DFT code's r²SCAN. Only the shift depends on a structure that a learned potential relaxed.", "At its size, the gap in r²SCAN is typically 20 to 40% too narrow, by our tests, and can be under half the real one."]}, "run_times": {"this_property": ["The learned potential PET-OMat, first guess at the structure, which DFT may not use (12 atoms): 10 s on 4 vCPUs (AMD EPYC).", "The learned potential PET-OMat, screening and relaxations of candidate slabs, 3 runs (at most 128 atoms): from 54 s (1 face) to 2.2 min (8 faces) on 16 vCPUs, summing to 4.4 min.", "Our DFT code, r²SCAN relaxation in a fixed cell, 2 runs (16 k-points, cell with vacuum, 4 steps): 23 s (24 atoms) and 2.2 min (36 atoms) on 4 vCPUs.", "Our DFT code, r²SCAN relaxation in a fixed cell, 5 runs (cell with vacuum): from 22 s (48 atoms, 9 k-points, 8 steps) to 48 s (60 atoms, 12 k-points, 4 steps) on 16 vCPUs (AMD EPYC), summing to 3.0 min.", "Our DFT code, r²SCAN single point, 7 runs: from 6 s (12 atoms, 150 k-points) to 78 s (12 atoms, 980 k-points) on 4 vCPUs, summing to 4.0 min.", "Our DFT code, r²SCAN single point, 5 runs (cell with vacuum): from 14 s (48 atoms, 9 k-points) to 48 s (60 atoms, 20 k-points) on 16 vCPUs (AMD EPYC), summing to 2.4 min.", "Our DFT code, r²SCAN single point with band energies, 2 runs (cell with vacuum): 50 s (36 atoms, 25 k-points, bands at 28 k-points) and 79 s (60 atoms, 20 k-points, bands at 22 k-points) on 16 vCPUs (AMD EPYC).", "Our DFT code, r²SCAN single point with band energies (12 atoms, 5×5×5 k-mesh, bands at 1 k-point): 4 s on 4 vCPUs (Intel Xeon 6975P-C).", "Our DFT code, HSE06 single point with band energies (12 atoms, 5×5×5 k-mesh, bands at 3 k-points): 25 s on 16 vCPUs (AMD EPYC).", "Our DFT code, HSE06 single point, 3 runs (9 k-points, cell with vacuum): from 2.4 min (24 atoms) to 12 min (36 atoms) on 16 vCPUs (AMD EPYC), summing to 25 min.", "Together these used 10 vCPU-hours.", "These runs were for 3 cuts of its faces together."]}}